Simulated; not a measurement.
{"formula": "Zn2SeS", "space_group": "R3m", "property": "point defect", "of": {"defect": "F on Se's site"}, "method": {"name": "r²SCAN supercell at one k-point, searched from several starting structures in PBEsol, corrected for its size, and set against HSE06's band edges", "program": "VASP 6.6.1, with our DFT code for the band edges and the permittivity, and pydefect 0.10.1 for the correction", "known_error": "Twenty donors' levels were 0.15 eV from measured ones on average, but the seven deeper than 0.1 eV were 0.4 off and the worst 1.4; formation energies were 0.5 eV off for Schottky and Frenkel pairs, nearly all in halides, and a like calculation of neutral oxygen vacancies was 0.8 eV off."}, "notes": ["Charges from +1 to −1 were calculated, in a supercell of 48 atoms whose images lie 10.3 Å apart. There, at one mean-value k-point, away from Γ, VASP relaxed ten defect structures with PBEsol, and then, with r²SCAN, the best at each charge that the defect held. A relaxation stops, often at its first step in the second functional, once it is predicted to gain under 4 meV more in the first or 8 meV in the second, and that gain is counted. One that runs out of steps may have up to 50 meV left. The size correction (after Kumagai and Oba) uses a static permittivity of 9.0 to 9.1 by axis.", "The remaining notes are on the crystal's structure and ground state.", "The gap in r²SCAN is typically 20 to 30% too narrow, by our tests."], "caution": "Some of these results are doubtful; see the notes after them.", "values": {"host_band_gap_eV": 2.61, "stable_charges": [1, -1], "transition_levels": [{"charges": "+1/-1", "above_valence_band_eV": 2.06, "below_conduction_band_eV": 0.55}], "formation_energy_with_fermi_level_at_valence_band_top_eV": {"+1": -0.34, "0": 2.12, "-1": 3.79}, "formation_energy_with_fermi_level_in_mid_gap_eV": 0.97, "growth_for_these_energies": {"favours_the_defect": "most", "chemical_potentials_from_elements_at_0_K_eV": {"F": -3.89, "Se": -1.7}, "in_equilibrium_with": ["the phases into which the crystal would decompose, in its place", "elemental Zn", "solid ZnS from the Materials Project", "solid ZnF₂ from the Materials Project"]}, "capture_of_a_carrier": {"charge_before": -1, "captures": "hole", "zero_phonon_line_eV": 1.67, "relaxation_energy_eV": 0.76, "mean_phonon_energy_meV": null, "huang_rhys_factor": null, "classical_barrier_to_nonradiative_capture_eV": null, "emission_peak_if_radiative_eV": 0.91, "emission_width_at_300_K_eV": 0.48}}, "structure": {"cell": {"a": 3.908, "c": 19.163}, "sites": [["Zn", "3a", 0, 0, 0], ["Zn", "3a", 0, 0, 0.4926], ["Se", "3a", 0, 0, 0.6207], ["S", "3a", 0, 0, 0.1216]], "relaxed_in": "r²SCAN", "starting_structure": "a calculated one from the Materials Project"}, "ground_state": {"method": "r²SCAN", "program": "our DFT code", "energy_above_hull_meV_per_atom": 13, "magnetic_order": "none"}, "notes_on_the_results": {"notes": ["Aligned by the mean electrostatic potential, HSE06's valence-band top lies 0.36 eV below r²SCAN's, and its conduction-band bottom 0.21 eV above r²SCAN's, whose gap is 2.04 eV with the supercell's settings. Unless it is said below, a deep level stays put while those edges move, so its depth changes by that edge's shift.", "The level (+1/−1) takes more than one electron at once (negative U), and there the charge 0 lies 0.39 eV higher.", "At a charge of +1, it has 3 Zn at 2.10 to 2.39 Å, where Se had 4 Zn at 2.42 to 2.45 Å (of which 1 Zn is now 3.59 Å away), and lies 0.6 Å off the site. At a charge of −1, it has 2 Zn at 1.99 Å, where Se had 4 Zn at 2.42 to 2.45 Å (of which 2 Zn are now 2.85 Å away), and lies 1.2 Å off the site, and 2 Zn atoms have moved 0.7 Å towards the defect's site.", "These energies put the crystal 13 meV per atom above its competing phases of other formulas, which is within the functional's error, so it is taken as level with them, which narrows the chemical potentials' range or fixes them.", "At a charge of −1 the defect can capture a hole from the valence-band top, which frees 1.67 eV. The atoms then rearrange, by 11.7 amu^½ Å in mass-weighted distance, and give 0.76 eV to phonons, so the emission peaks at 0.91 eV. Of that relaxation, 0.10 eV is the correction for the cell's size, mostly for the ions' polarisation beyond it. The motion and its forces are only those within the cell. An atom moves by 1.5 Å or more, so that distance is too long if a like site lies nearer. By the forces that set off that motion, the phonons' mean energy is 22 meV, and so the Huang–Rhys factor is 34. That makes the band 0.31 eV wide at half its height in the cold, and 0.48 eV at 300 K. The two states' parabolas cross 0.27 eV up, which is the classical barrier to capture without light. Any error in HSE06's gap passes into these energies. This capture is at the level (0/−1), 1.67 eV above the valence-band top and 0.94 eV below the conduction-band bottom. That isn't among the levels above, since the state at a charge of 0 misses being stable by 0.39 eV where it comes nearest. In that state, with one unpaired electron and 39% of the atoms' spin on one Zn, it has 3 Zn at 2.13 Å, where Se had 4 Zn at 2.42 to 2.45 Å (of which 1 Zn is now 3.00 Å away), and lies 0.7 Å off the site. One pair of parabolas doesn't describe so long a move, so the phonons' energy, the Huang–Rhys factor and the barrier can't be trusted. In our tests in GaN, this method's emission peaks were 0.15 to 0.9 eV too low.", "F₂ is taken as no richer than at 1000 K and 1 bar, and all else is at 0 K. With the Fermi level less than 0.34 eV above the valence-band top its energy is below zero, so it would form until it had pushed the Fermi level back.", "Only the nearest neighbours are listed, so longer bonds may be left out. HSE06 often makes so wide a gap too narrow, by a few tenths of an eV or, in the widest, by over 2 eV, so levels may lie further from one edge or both than is given, and one just inside the true gap may be missed. The edges' error also passes into the formation energies of charged states, and of those with a shallow or localised carrier.", "Another form of this crystal is 3 meV per atom lower, so this one may be unstable to a distortion that this supercell can't hold."]}, "run_times": {"this_property": ["Our DFT code, r²SCAN single point (4 atoms, 108 k-points): 5 s on 4 vCPUs (AMD EPYC).", "Our DFT code, HSE06 single point (4 atoms, 108 k-points): 12 s on 16 vCPUs (AMD EPYC).", "Our DFT code, r²SCAN single point with band energies (4 atoms, 256 k-points, bands at 4 k-points): 6 s on 4 vCPUs (AMD EPYC).", "Our DFT code, r²SCAN DFPT Γ-point phonons, permittivity and Born charges with their ground state (4 atoms, 196 k-points, further k-points of its own for the field's response): 41 s on 4 vCPUs (AMD EPYC).", "pydefect, finite-size charge corrections, 10 runs: 2 to 3 s each on 4 vCPUs (AMD EPYC), summing to 24 s.", "Its runs, timed or not, include those on the perfect crystal, and any on an element, but not those behind its hull of competing phases."]}}